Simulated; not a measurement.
{"formula": "CaRuIrGe2", "space_group": "I-4m2", "property": "orbital make-up of the electronic states", "method": {"name": "r²SCAN, with Löwdin's projections of the states", "program": "our DFT code", "known_error": "In our tests on 61 crystals, our DFT code and VASP agreed within 0.05 eV on a centre and 1 point on a share nine times in ten, but another choice of orbitals often changes a share by 10 to 60% of itself, and typically moves a centre by 0.1 eV, or by 0.3 for an early metal's d and 0.7 for a metal's p."}, "notes": ["Our DFT code projects the states on free atoms' orbitals, made orthogonal by Löwdin's method, and our own script averages over energy, so counts and shares are approximate.", "A shell's centre is the mean energy of the middle 80% of its filled states, over all its element's atoms, and its marks are the means around their 10% and 90% points. Its count includes its share of the bonds, so a formally empty shell has one too.", "Energies are from the Fermi level, and states are counted down to −12 eV, or −17 for Ge 4s and Ge 4p. A shell may have gaps between its marks, so its centre is a mean and needn't be a level. Weight in a distant band can pull a mark far out, and the centre too.", "Densities of states are of both spins, and are converged to about 5%, except beside narrow peaks and in dips. Those at the Fermi level are averaged over about 0.1 eV, so beside a steep edge they take in its tail.", "The rest of the states lies in shells that aren't named, such as most elements' outer s, or in no orbital, as between the atoms. Most metals' empty p shells aren't projected on, so their neighbours' counts and shares take in part of that weight.", "The empty d shell of Ca is projected on for the shares, and not for the counts.", "The d shell of Ca is wide enough to take in part of the neighbours' states, so its weight at the Fermi level can be too high.", "These states are calculated without spin–orbit coupling, which would split Ir 5d."], "structure": {"cell": {"a": 4.218, "c": 10.112}, "sites": [["Ca", "2a", 0, 0, 0], ["Ru", "2c", 0, 0.5, 0.25], ["Ir", "2d", 0, 0.5, 0.75], ["Ge", "4e", 0, 0, 0.37]], "relaxed_in": "r²SCAN", "starting_structure": "a calculated one from the Open Quantum Materials Database"}, "values": {"filled_shells": {"Ru 4d": {"electrons_per_atom": 7.6, "centre_eV": -2.23, "lower_mark_eV": -4.9, "upper_mark_eV": -0.7}, "Ir 5d": {"electrons_per_atom": 8.2, "centre_eV": -3.0, "lower_mark_eV": -5.2, "upper_mark_eV": -1.1}, "Ge 4s": {"electrons_per_atom": 1.4, "centre_eV": -9.37, "lower_mark_eV": -10.8, "upper_mark_eV": -4.3}, "Ge 4p": {"electrons_per_atom": 3.0, "centre_eV": -3.74, "lower_mark_eV": -6.2, "upper_mark_eV": -1.3}}, "states_at_the_fermi_level_per_eV_per_atom": 0.48, "mean_states_per_eV_per_atom_in_ranges_from_the_fermi_level": {"−1.5 to 0 eV": 0.68, "−0.3 to 0 eV": 0.51, "0 to 0.3 eV": 0.35, "0 to 1.5 eV": 0.35}, "shares_at_the_fermi_level_percent": {"Ru 4d": 35, "Ge 4p": 19, "Ca 3d": 16, "Ir 5d": 15, "Ge 4s": 6, "the rest": 8}, "states_at_the_fermi_level_per_eV_per_atom_of_its_element": {"Ca 3d": 0.38, "Ru 4d": 0.84, "Ir 5d": 0.37, "Ge 4s": 0.07, "Ge 4p": 0.23}}, "ground_state": {"method": "r²SCAN", "program": "our DFT code", "energy_above_hull_meV_per_atom": 0, "magnetic_order": "none"}, "notes_on_the_results": {"notes": ["Within 1.5 eV of the Fermi level the density of states, per eV and atom and averaged over about 0.1 eV, is highest (1.23) at the lower end of that range. Within 1.5 eV of the Fermi level it is lowest (0.27) at +0.55 eV."]}, "run_times": {"this_property": ["Our DFT code, r²SCAN single point with density of states, 2 runs (5 atoms, 9×9×9 k-mesh, 17×17×17 k-mesh for the density of states): 60 to 62 s each on 4 vCPUs (AMD EPYC).", "Of these, the runs added for the analysis of the shells (methods run: r²SCAN) used 4.0 vCPU-minutes.", "Of these, the runs added for the analysis of the Fermi level (methods run: r²SCAN) used 4.1 vCPU-minutes.", "A calculation may also rest on runs that weren't added for it."]}}